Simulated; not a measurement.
{"formula": "TaW7", "space_group": "Im-3m", "property": "dilute substitutional solute", "of": {"solute": "Ba"}, "method": {"name": "r²SCAN supercell, relaxed in a fixed cell and corrected for its strain", "program": "dft", "known_error": "In pure non-magnetic metals, plain r²SCAN missed 22 measured heats of solution by 0.13 eV on average and up to 0.5, 32 changes of volume by 0.6 Å³ and up to 3.8, with transition metals' the worst, and 18 bindings with a vacancy by 0.07 eV and up to 0.2, and all three heats at saturation were 0.3 to 0.7 eV too high; no compound was checked."}, "notes": ["One atom of Ba took the place of one of W or Ta in a supercell of 64 atoms that repeats every 11.0 Å, and the atoms were relaxed in the fixed cell. Each of three unlike sites was calculated.", "No site between the atoms was calculated. Each relaxation kept its starting symmetry, so a lower form with less would have been missed. Zero-point motion and the entropy of vibrations are left out.", "An element's sites are numbered in the order in which the structure lists them.", "The values leave out spin–orbit coupling."], "structure": {"cell": {"a": 6.361}, "sites": [["Ta", "2a", 0, 0, 0], ["W", "6b", 0, 0.5, 0.5], ["W", "8c", 0.25, 0.25, 0.25]], "relaxed_in": "r²SCAN", "starting_structure": "an ordered model of a disordered alloy, made by putting other elements into a structure from the Materials Project or the Crystallography Open Database and relaxing it with the learned potential PET-OMat"}, "values": {"replaces": "W", "site": ["W", "6b", 0, 0.5, 0.5], "heat_of_solution_from_its_element_eV": 7.39, "chemical_potential_of_the_replaced_atom_for_that_heat_from_its_element_eV": 0.0, "heat_of_solution_at_saturation_eV": 7.39, "change_of_volume_Å3_per_solute_atom": 8.0, "strongest_binding_with_a_neighbouring_vacancy_that_is_not_rare_at_that_chemical_potential_eV": 2.23, "that_vacancy_is_of": "W"}, "ground_state": {"method": "r²SCAN", "program": "dft", "energy_above_hull_meV_per_atom": 2, "magnetic_order": "none"}, "notes_on_the_results": {"notes": ["Its heat of solution on W1 is 7.39 eV, counted from bcc Ba (space group Im-3m). That is for the growth of the host that favours the solute most, with a chemical potential, counted from the element at 0 K, of 0.00 eV for W, in equilibrium with solid TaW₅ from Alexandria. It would be 7.44 eV on W2 and 7.46 eV on Ta, in the growth that favours each. None of the compounds of Ba that were calculated would form first in that growth, so the heat at saturation is the same. The higher that is, the less dissolves.", "Relaxing moves the nearest atoms: 12 W by 0.06 Å outwards on average; 2 Ta by 0.05 Å outwards on average. By the cell's stress and the host's bulk modulus, each atom of Ba would swell the crystal by 8.0 Å³, or 50% of a mean atom's volume. For the fixed cell's strain, 0.04 eV has been taken off its energy there. No moment was put on the solute.", "Its binding energy with a vacancy of W2 at 2.75 Å is 2.23 eV, so they attract. There the Ba, which is on W1, moves 0.84 Å towards the empty site, which is 30% of the way. With other neighbours it is 1.03 eV for W1 at 3.18 Å and 0.78 eV for Ta at 3.18 Å. Each is counted from the solute and the vacancy in cells of their own, with every cell corrected for its strain. With the vacancy of W2 at 2.75 Å, the Ba has gone 30% of the way to that site, and the pair might part more easily by leaving it there. A lone vacancy takes 4.08 eV on W2, 4.35 eV on Ta and 4.59 eV on W1, in the growth for which the heat of solution is given. A kind that takes over 0.3 eV more than the cheapest is rare, and its binding doesn't count."]}, "run_times": {"this_property": ["Choice of a supercell: 2 s on 16 vCPUs (Intel Xeon).", "r²SCAN single point, 3 runs (8 atoms, 12×12×12 k-mesh): 11 to 14 s each on 4 vCPUs (AMD EPYC), summing to 38 s.", "r²SCAN single point, 18 runs: from 33 s (64 atoms, 3×3×3 k-mesh, spin-polarised) to 6.7 min (63 atoms, 6×6×6 k-mesh) on 16 vCPUs (AMD EPYC), summing to 34 min.", "r²SCAN relaxation in a fixed cell, 18 runs (3×3×3 k-mesh): from 22 s (64 atoms, 4 steps) to 4.1 min (63 atoms, 10 steps) on 16 vCPUs (AMD EPYC), summing to 19 min.", "Together these used 14 vCPU-hours.", "Its runs, timed or not, include those on the perfect crystal, but not any shared ones behind its elements' energies and its competing phases."]}}